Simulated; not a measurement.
{"formula": "Y4MgRuZn2", "space_group": "R-3m", "property": "electric field gradients and quadrupole couplings", "method": {"name": "r²SCAN", "program": "dft", "known_error": "In our tests on 74 crystals, 83 quadrupole couplings of various elements lay typically 10% from the measured ones, and within 25% four times in five, though small ones can be far off."}, "notes": ["The gradients are for atoms at rest. Vzz is the tensor's principal value of largest size. A coupling is the size of eQVzz/h, for the isotope's tabulated quadrupole moment Q (Stone, IAEA, INDC(NDS)-0833, 2021). A site's number counts its element's sites in the structure's order."], "caution": "Some of these results are doubtful; see the notes after them.", "structure": {"cell": {"a": 5.055, "c": 24.741}, "sites": [["Y", "6c", 0, 0, 0.1329], ["Y", "6c", 0, 0, 0.3859], ["Mg", "3a", 0, 0, 0], ["Ru", "3b", 0, 0, 0.5], ["Zn", "6c", 0, 0, 0.2593]], "relaxed_in": "r²SCAN", "starting_structure": "a calculated one from the Alexandria database"}, "values": {"sites": {"Y1": {"Vzz_1e21_V_per_m2": 1.84, "asymmetry": 0.0}, "Y2": {"Vzz_1e21_V_per_m2": -2.74, "asymmetry": 0.0}, "Mg": {"Vzz_1e21_V_per_m2": -0.69, "asymmetry": 0.0, "isotope": "25Mg", "quadrupole_coupling_size_MHz": 3.33, "highest_NQR_line_MHz": 0.998}, "Ru": {"Vzz_1e21_V_per_m2": 5.24, "asymmetry": 0.0, "isotope": "101Ru", "quadrupole_coupling_size_MHz": 58.3, "highest_NQR_line_MHz": 17.5}, "Zn": {"Vzz_1e21_V_per_m2": 0.7, "asymmetry": 0.0, "Vzz_axis": "along c (towards a neighbouring Y)", "isotope": "67Zn", "quadrupole_coupling_size_MHz": 2.07, "highest_NQR_line_MHz": 0.622}}}, "ground_state": {"method": "r²SCAN", "program": "dft", "energy_above_hull_meV_per_atom": 22, "magnetic_order": "none"}, "notes_on_the_results": {"notes": ["At Y1, Y2, Mg and Ru, a coarser mesh of k-points may change the gradient by up to a quarter, or by 0.04 × 10²¹ V/m² where it is small."]}, "run_times": {"this_property": ["r²SCAN single point with electric field gradients, 2 runs (8 atoms): 8 s (1,323 k-points) and 15 s (2,048 k-points) on 16 vCPUs (AMD EPYC)."]}}